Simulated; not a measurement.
{"formula": "MgGa2TeO6", "space_group": "C2/c", "property": "large polarons", "method": {"name": "r²SCAN, by Fröhlich's model and Feynman's solution of it, from the band masses, the Born charges and the vibrations at Γ", "program": "dft", "known_error": "In our tests on six simple semiconductors and halides, the electrons' coupling lay within 20% of the value that follows from measurements in five (listed by Devreese, arXiv:cond-mat/0004497) and was half of it in CuCl (whose measured phonon we took from memory), and holes, edges of d or f bands and compounds of Pb, Bi or Po weren't tested."}, "notes": ["Spin–orbit coupling is left out. Where an edge is made of the levels of Te, other than s levels, it can change that carrier's mass severalfold, and the other values change with the mass.", "Masses are in electron masses, at the polar phonons' energy from each band edge, and α is the Fröhlich coupling. The model leaves out short-range forces, which can trap a carrier whatever its α.", "Here k is in the reciprocal vectors of the cell that is given.", "The remaining notes are on the crystal's structure and ground state.", "The gap in r²SCAN is typically 20 to 30% too narrow, by our tests."], "structure": {"cell": {"a": 10.369, "b": 8.609, "c": 5.509, "beta": 103.03}, "sites": [["Mg", "4e", 0, 0.0926, 0.25], ["Ga", "8f", 0.2126, 0.4009, 0.2628], ["Te", "4e", 0, 0.7174, 0.25], ["O", "8f", 0.0994, 0.1075, 0.6406], ["O", "8f", 0.1173, 0.2358, 0.1021], ["O", "8f", 0.1658, 0.4303, 0.559]], "relaxed_in": "r²SCAN", "starting_structure": "a calculated one from the Alexandria database"}, "values": {"electron_frohlich_coupling": 2.76, "electron_polaron_binding_meV": 194, "electron_polaron_mass_m_e": 2.1, "hole_frohlich_coupling": 5.02, "hole_polaron_binding_meV": 368, "hole_polaron_mass_m_e": null, "mean_longitudinal_polar_phonon_meV": 68}, "ground_state": {"method": "r²SCAN", "program": "dft", "energy_above_hull_meV_per_atom": 57, "magnetic_order": "none"}, "notes_on_the_results": {"notes": ["ε∞ is 4.06 and ε₀ is 13.3, and 1/ε∞ − 1/ε₀, as a mean over directions, is 0.170. The longitudinal polar modes that screen most lie between 33 and 97 meV.", "Electrons, at the zone-boundary point k = (1, 0, 0): the conductivity mass is 0.99, and α uses ⟨√m⟩² = 1.2. Summed over the polar modes, α is 2.76, and with a mean phonon of 68 meV the length √(ħ/2mω) is 6.7 Å. The polaron is bound by 194 meV, and its mass is 2.1. With the band's anisotropy, the coupling adds to the polaron's mass, to first order, as α = 3.49 would in a round band. By direction and band, the masses run from about 0.60 to 5.8 or more, so one mass stands for them only roughly.", "Holes, at a point near k = (0.22, 0.72, −0.19): the conductivity mass is 4.4, and α uses ⟨√m⟩² = 4.2. Summed over the polar modes, α is 5.02, and with a mean phonon of 68 meV the length √(ħ/2mω) is 3.7 Å. The polaron is bound by 368 meV, and its mass is 19. By direction and band, the masses run from about 2.7 to 12 or more, so one mass stands for them only roughly. So heavy a carrier, with so short a length, may really be a small polaron, which this model doesn't describe. The band is no ellipsoid, and by a rough estimate its warping could change the polaron's mass by over a fifth. So the polaron's mass counts as no value. At the zone-boundary point k = (1, 0, 0) the valence bands are within 0.03 eV of this edge, which a parabola with that conductivity mass wouldn't be, so the holes' values are rough.", "Each band within 0.12 eV of an edge is calculated out to 0.4 Å⁻¹ from it, and interpolated smoothly between the calculated directions. The conductivity mass is from the carriers' mean squared speed in those bands, by Boltzmann's weights. Their kT is set to two fifths of the phonons' energy, so that a parabolic band's current would be carried at that energy.", "For the coupling and the range of masses, a band is taken as a parabola in each direction, which understates α and the polaron's mass where it flattens further out. Where it doesn't reach the phonons' energy, the parabola is fitted where it comes nearest to that, and is rough. In the coupling, a split-off band counts by its Boltzmann factor at 300 K, or is left out if it's over 0.04 eV away and flat in some direction. A polaron's mass is the conductivity mass times the factor that Feynman's whole solution gives for the ellipsoid that best fits its band."]}, "run_times": {"this_property": ["r²SCAN DFPT Γ-point phonons, permittivity and Born charges with their ground state (20 atoms, 48 k-points, further k-points of its own for the field's response): 86 s on 16 vCPUs (Intel Xeon).", "r²SCAN single point with band energies, 2 runs (20 atoms, 48 k-points): 14 s (bands at 105 k-points) and 17 s (bands at 393 k-points) on 16 vCPUs (Intel Xeon).", "r²SCAN single point with band energies (20 atoms, 48 k-points, bands at 1 k-point): 14 s on 4 vCPUs (Intel Xeon).", "r²SCAN single point with band energies (20 atoms, 48 k-points, bands at 393 k-points): 3.8 min on 4 vCPUs (Intel Xeon).", "Together these used 47 vCPU-minutes."]}}